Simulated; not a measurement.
{"formula": "Rb3ScPa2Te6", "space_group": "C2/m", "property": "Bader charges", "method": {"name": "r²SCAN+rVV10, with Bader's analysis of the density", "program": "our DFT code", "known_error": "In our tests on over 100 crystals, our DFT code's and VASP's mean charges of an element differed by 0.01 e in the median, and by about 0.3 e at most, in perchlorates, where our DFT code's match a calculation with all the electrons."}, "notes": ["A Bader charge is not an oxidation state: in a salt it's usually smaller, and in an alloy it also counts how the atoms share the space.", "Our own script averages the atoms' charges, and gives any maximum of the density on a bond between two like atoms of a non-metal or metalloid to those atoms.", "Electrons between the atoms, as in an electride, count as an atom's unless the density has a maximum there.", "The values leave out spin–orbit coupling.", "The remaining notes are on the crystal's structure and ground state.", "Few compounds of Pa have been made, so a missing competing phase is likelier than usual.", "A partly filled 5f shell has several states in r²SCAN, and a calculation can end in one that is up to 0.1 eV per atom above the lowest, with another gap and another ranking of the magnetic orders. In our tests, r²SCAN's volumes for metals with moments on uranium, plutonium or americium ran from 6% too small to 15% too large.", "The ground state's moments on protactinium are the spins alone, without the orbital moments that spin–orbit coupling brings. The real moments on protactinium, and their order, may be quite different, and in many such metals they vanish.", "DFT can miss strong correlation in the 5f bands of protactinium, so the real states at the Fermi level may be quite different.", "r²SCAN+rVV10 can give a metal moments that are too large, or that the real one lacks, and can choose the wrong order."], "caution": "The crystal's structure or ground state is in some doubt; see the notes after the results.", "values": {"mean_charges_e": {"Rb": 0.76, "Sc": 1.65, "Pa": 1.76, "Te": -1.24}, "mean_basin_volumes_Å3": {"Rb": 29.3, "Sc": 12.8, "Pa": 24.5, "Te": 46.9}}, "structure": {"cell": {"a": 7.625, "b": 13.149, "c": 8.961, "beta": 106.4}, "sites": [["Rb", "2a", 0, 0, 0], ["Rb", "4g", 0, 0.3275, 0], ["Sc", "2d", 0, 0.5, 0.5], ["Pa", "4h", 0, 0.1631, 0.5], ["Te", "4i", 0.2515, 0, 0.7083], ["Te", "8j", 0.2263, 0.339, 0.7021]], "relaxed_in": "r²SCAN+rVV10", "starting_structure": "a calculated one from the Alexandria database"}, "ground_state": {"method": "r²SCAN+rVV10", "program": "our DFT code", "energy_above_hull_meV_per_atom": 26, "magnetic_order": "antiferromagnetic", "kind_of_order_is_decided_in_this_method": false}, "notes_on_the_results": {"notes": ["The remaining notes are on the crystal's structure and ground state.", "The magnetic order is undecided, since the lowest states are too close to rank with confidence."]}, "run_times": {"this_property": ["Our DFT code, r²SCAN+rVV10 single point with Bader charges (24 atoms, 120 k-points, spin-polarised): 3.8 min on 16 vCPUs (Intel Xeon)."]}}